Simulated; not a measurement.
{"material": "amorphous SiO₂/largely crystalline HfO₂ with an oxide layer of 75% Ti and 25% Sr", "family": "dipole layers between amorphous silica and largely crystalline hafnia", "design": {"dopant": "Ti", "codopant": "Sr", "share": 25}, "added_cations_1e14_per_cm2": {"Sr": 1.81, "Ti": 5.44}, "method": "Learned potentials made this structure. NEP89 quenched the two films, and PET-MAD relaxed them, and then, with every mass set to 25 u, melted the middle of the stack at 5000 K, held it at 3200 K for 4.5 ps, cooled it to 1400 K in 9 ps and then to 100 K, and relaxed it. r²SCAN at 500 eV (PAW, Γ point, dipole correction) then relaxed it for up to 12 steps, towards 0.12 eV/Å. Atoms tagged 0 stayed where the potentials put them, and those tagged 2 moved as one body. The undoped stacks' and crystalline oxides' values were calculated beforehand in the DFT code, with the same PAW files. A threshold shift is the vacuum step of a blank, which is the same stack with a layer of HfO₂, less this stack's.", "check_against_measurements": "This method missed its check: for six elements, differences between mean shifts were 0.32 V off, where 0.25 was allowed and predicting no change gives 0.44. That supports a large change's direction, and not its size. The other quantities are unchecked. Measured with Sr alone, in other stacks: the most negative of five caps of unknown dose (Kirsch et al., Applied Physics Letters, 2008), whose shifts were 0.25 to 0.6 V in size (Sivasubramani et al., VLSI Symposium 2007). Measured with Ti alone, in other stacks: about +0.25 V for 1 nm of its oxide (Maeng et al., Applied Physics Letters 96, 082905, 2010).", "limits": "There is no silicon channel, gate metal or fixed charge, and the layer was put at the interface by hand. The potentials have no explicit long-range electrostatics. PET-MAD's energies favour large dipoles more than r²SCAN's do, so it probably exaggerates differences between layers. The slab's free faces can set its gap. The melt's height is fixed by an assumed volume for each oxide, which the added thickness mostly repeats.", "note": "This is one small glass. Its step scatters from glass to glass by 0.6 to 1.2 V, depending on the layer, so only the mean of many is a prediction. A state's shares are as the DFT code divides it among the atoms, and another division would give other shares.", "zero_of_the_shifts": "The blank only adds HfO₂ to HfO₂, which should shift nothing, yet its vacuum step lies 0.26 ± 0.05 V from that of the stack with no layer, for an unknown cause. So the zero of these shifts is unsure by about that much, and those from the blank were mostly more negative than the measured ones.", "threshold_shift_of_all_cells_V": {"mean": -0.443, "standard_error": 0.079, "cells": 128, "mean_from_the_stack_with_no_layer": -0.178}, "r2SCAN": {"vacuum_step_hafnia_less_silica_eV": -1.07, "slab_gap_eV": 2.843, "highest_filled_state_shares": {"O": 0.93, "Si": 0.0, "Hf": 0.03, "Ti": 0.04, "Sr": 0.0}, "lowest_empty_state_shares": {"O": 0.18, "Si": 0.0, "Hf": 0.02, "Ti": 0.8, "Sr": 0.0}, "threshold_shift_V": -0.075, "largest_force_left_eV_per_angstrom": 0.082, "dopants": {"Sr": {"effective_coordination_number": 4.27, "oxygen_bond_angstrom": 2.475, "share_of_its_oxygens_on_Si": 0.2, "share_of_its_oxygens_on_Hf": 0.4}, "Ti": {"effective_coordination_number": 4.48, "oxygen_bond_angstrom": 1.887, "share_of_its_oxygens_on_Si": 0.32, "share_of_its_oxygens_on_Hf": 0.45}}, "Si_O_Si_bridges": 44, "oxygens_on_one_Si": 8, "O_O_bonds": 0}, "structure_from_the_learned_potentials": {"cell_angstrom": [10.5, 10.5, 29.0], "elements": "O O O O O O O O O Si O O Si Si O Si Si Si O O O O O O O Si O O O O O Si O O O O O O O O O O Si Si Si O Si O O O Si O O O Si Si O O Si Si Si O Si O Si Si O O Si O Si Si O Hf O O Hf Hf Hf O O Hf Hf O O O O Hf O O O O Hf Hf Hf Hf Hf O O O O Hf Hf O O O Hf O Hf O O O Hf Hf O O Hf O O Hf O Hf O O O Hf Hf O O O O O O Hf O O O O O O O O O O O O O O O O Ti Sr O Ti Ti Ti Ti O O Sr O O O O Ti O", "tags": "0110111011010100010100100010011100100001110011011111110100010000010011112111221212211112112211111122211222221222112122222212122111112212221211111111111111111111111111", "positions_angstrom": [[2.528, 2.356, 7.778], [8.072, 8.345, 15.106], [9.468, 0.276, 10.744], [9.384, 2.866, 5.505], [0.59, 4.342, 11.762], [1.61, 5.982, 14.681], [9.6, 10.176, 13.506], [5.701, 1.542, 8.163], [4.093, 1.977, 10.23], [1.7, 7.833, 9.936], [9.777, 0.232, 5.775], [0.978, 9.281, 9.909], [1.121, 2.605, 8.552], [9.258, 0.681, 12.315], [4.651, 5.591, 5.235], [5.046, 5.304, 8.39], [5.757, 1.38, 6.55], [9.887, 9.573, 9.779], [10.267, 6.33, 7.591], [5.884, 10.063, 14.325], [6.161, 8.542, 7.893], [0.676, 4.146, 8.395], [7.455, 8.391, 12.4], [8.3, 8.687, 6.223], [2.06, 7.514, 8.376], [2.782, 2.344, 6.159], [3.534, 10.451, 11.813], [6.246, 7.569, 5.45], [6.214, 5.723, 7.358], [5.181, 9.087, 10.21], [9.206, 8.255, 10.344], [10.23, 5.581, 11.116], [2.756, 3.814, 5.472], [6.211, 10.37, 6.076], [7.112, 3.438, 13.183], [10.495, 1.789, 7.711], [9.468, 9.701, 8.229], [2.093, 6.323, 6.066], [4.251, 1.66, 5.937], [2.437, 2.394, 12.277], [1.099, 2.236, 10.111], [7.016, 7.118, 10.161], [6.706, 8.83, 6.396], [8.045, 3.649, 6.092], [4.127, 8.982, 11.445], [5.054, 1.961, 12.679], [3.29, 5.213, 6.054], [10.442, 6.8, 16.156], [10.241, 2.006, 12.419], [4.749, 6.652, 9.232], [3.753, 1.551, 11.757], [5.441, 4.027, 9.245], [6.643, 2.343, 10.608], [0.88, 6.6, 10.597], [1.117, 7.121, 7.105], [6.641, 2.216, 12.227], [1.428, 1.684, 5.511], [7.371, 4.934, 5.263], [9.78, 4.975, 8.357], [0.945, 2.739, 11.648], [6.162, 5.963, 5.752], [6.855, 2.518, 6.115], [9.676, 9.382, 6.659], [8.59, 4.231, 7.532], [10.389, 1.69, 6.079], [5.833, 7.874, 9.342], [3.717, 4.89, 7.584], [0.492, 8.458, 6.413], [8.146, 7.509, 11.282], [9.311, 5.086, 9.871], [5.47, 2.436, 9.497], [0.182, 5.399, 15.276], [3.568, 9.125, 23.765], [3.564, 4.286, 18.465], [1.907, 3.147, 18.157], [5.235, 5.646, 18.196], [1.819, 2.724, 23.334], [1.82, 7.973, 23.332], [0.084, 4.218, 18.311], [7.071, 6.684, 23.701], [1.901, 0.263, 18.09], [3.568, 5.309, 22.234], [5.319, 7.972, 23.333], [1.669, 8.225, 17.945], [5.511, 7.002, 14.776], [3.611, 2.857, 19.951], [0.079, 2.799, 19.839], [0.072, 0.059, 22.234], [8.862, 0.271, 18.525], [1.862, 5.733, 18.053], [0.067, 3.874, 23.758], [5.318, 9.439, 21.945], [1.852, 1.673, 19.632], [5.266, 1.726, 19.576], [5.407, 6.994, 19.692], [0.097, 9.665, 18.352], [7.109, 4.355, 18.068], [7.085, 5.596, 20.014], [0.07, 6.685, 23.701], [3.57, 1.434, 23.707], [1.82, 4.188, 21.943], [7.055, 9.706, 18.351], [3.522, 9.483, 18.293], [8.821, 9.443, 21.941], [1.821, 1.462, 21.753], [8.822, 6.714, 21.746], [8.819, 2.722, 23.327], [0.07, 9.126, 23.758], [8.76, 1.857, 19.67], [7.066, 3.873, 23.754], [5.316, 1.46, 21.747], [7.07, 1.433, 23.698], [8.792, 6.945, 19.645], [1.731, 6.978, 19.681], [5.319, 6.711, 21.749], [7.677, 1.022, 12.477], [5.317, 2.723, 23.328], [8.818, 4.191, 21.939], [8.825, 1.463, 21.745], [0.068, 5.308, 22.232], [1.822, 6.71, 21.749], [7.069, 0.057, 22.232], [0.28, 0.283, 20.106], [3.569, 3.876, 23.76], [3.647, 5.644, 16.275], [7.068, 5.308, 22.232], [3.569, 0.058, 22.238], [0.127, 5.555, 20.055], [5.168, 0.319, 18.006], [3.561, 8.077, 19.724], [3.507, 5.558, 20.1], [3.579, 0.27, 20.043], [1.822, 9.437, 21.941], [8.82, 7.975, 23.329], [8.716, 8.3, 17.909], [3.569, 6.683, 23.704], [0.069, 1.434, 23.704], [5.317, 4.19, 21.938], [10.492, 8.116, 19.798], [7.07, 9.124, 23.758], [6.9, 0.38, 20.059], [5.164, 3.098, 17.892], [8.937, 5.649, 18.082], [3.48, 8.111, 16.352], [4.723, 8.182, 12.692], [0.36, 4.187, 16.297], [7.098, 8.151, 19.847], [2.932, 7.98, 10.962], [10.229, 9.983, 16.33], [7.416, 10.406, 16.503], [8.574, 7.209, 16.419], [3.678, 6.146, 13.465], [7.094, 3.753, 16.061], [8.237, 3.501, 14.694], [6.337, 8.508, 13.874], [8.887, 10.338, 15.286], [5.099, 6.85, 16.529], [5.428, 8.26, 17.924], [8.649, 1.795, 14.99], [5.856, 1.508, 15.811], [6.971, 2.913, 19.654], [7.009, 6.342, 16.713], [9.357, 5.023, 14.432], [9.067, 6.322, 11.973], [2.138, 6.849, 16.488], [8.836, 3.16, 18.064]]}, "structure_after_r2SCAN": {"cell_angstrom": [10.5, 10.5, 29.0], "elements": "O O O O O O O O O Si O O Si Si O Si Si Si O O O O O O O Si O O O O O Si O O O O O O O O O O Si Si Si O Si O O O Si O O O Si Si O O Si Si Si O Si O Si Si O O Si O Si Si O Hf O O Hf Hf Hf O O Hf Hf O O O O Hf O O O O Hf Hf Hf Hf Hf O O O O Hf Hf O O O Hf O Hf O O O Hf Hf O O Hf O O Hf O Hf O O O Hf Hf O O O O O O Hf O O O O O O O O O O O O O O O O Ti Sr O Ti Ti Ti Ti O O Sr O O O O Ti O", "tags": "0110111011010100010100100010011100100001110011011111110100010000010011112111221212211112112211111122211222221222112122222212122111112212221211111111111111111111111111", "positions_angstrom": [[2.528, 2.356, 7.778], [8.093, 8.337, 15.116], [9.463, 0.266, 10.74], [9.384, 2.866, 5.505], [0.594, 4.336, 11.745], [1.668, 5.893, 14.686], [9.628, 10.148, 13.489], [5.701, 1.542, 8.163], [4.102, 1.983, 10.228], [1.708, 7.833, 9.939], [9.777, 0.232, 5.775], [0.98, 9.279, 9.912], [1.121, 2.605, 8.552], [9.272, 0.666, 12.317], [4.651, 5.591, 5.235], [5.046, 5.304, 8.39], [5.757, 1.38, 6.55], [9.891, 9.566, 9.779], [10.267, 6.33, 7.591], [5.948, 10.063, 14.34], [6.161, 8.542, 7.893], [0.676, 4.146, 8.395], [7.496, 8.416, 12.39], [8.3, 8.687, 6.223], [2.06, 7.514, 8.376], [2.782, 2.344, 6.159], [3.522, 10.45, 11.81], [6.246, 7.569, 5.45], [6.214, 5.723, 7.358], [5.182, 9.094, 10.206], [9.204, 8.237, 10.311], [10.236, 5.583, 11.114], [2.756, 3.814, 5.472], [6.211, 10.37, 6.076], [7.128, 3.405, 13.182], [10.495, 1.789, 7.711], [9.468, 9.701, 8.229], [2.093, 6.323, 6.066], [4.251, 1.66, 5.937], [2.445, 2.393, 12.269], [1.105, 2.229, 10.107], [7.005, 7.114, 10.178], [6.706, 8.83, 6.396], [8.045, 3.649, 6.092], [4.134, 8.988, 11.447], [5.068, 1.933, 12.664], [3.29, 5.213, 6.054], [10.496, 6.762, 16.135], [10.249, 1.998, 12.41], [4.751, 6.654, 9.228], [3.757, 1.547, 11.749], [5.443, 4.028, 9.247], [6.657, 2.334, 10.607], [0.885, 6.599, 10.592], [1.117, 7.121, 7.105], [6.656, 2.186, 12.226], [1.428, 1.684, 5.511], [7.371, 4.934, 5.263], [9.78, 4.975, 8.357], [0.951, 2.735, 11.644], [6.162, 5.963, 5.752], [6.855, 2.518, 6.115], [9.676, 9.382, 6.659], [8.59, 4.231, 7.532], [10.389, 1.69, 6.079], [5.834, 7.877, 9.347], [3.717, 4.89, 7.584], [0.492, 8.458, 6.413], [8.158, 7.508, 11.275], [9.313, 5.089, 9.87], [5.481, 2.436, 9.5], [0.232, 5.345, 15.278], [3.635, 9.091, 23.768], [3.632, 4.242, 18.494], [1.978, 3.109, 18.166], [5.282, 5.618, 18.198], [1.886, 2.69, 23.337], [1.886, 7.939, 23.335], [0.143, 4.179, 18.324], [7.138, 6.65, 23.704], [1.966, 0.225, 18.089], [3.635, 5.275, 22.237], [5.386, 7.938, 23.336], [1.731, 8.184, 17.949], [5.571, 7.004, 14.773], [3.677, 2.821, 19.968], [0.147, 2.761, 19.841], [0.139, 0.026, 22.236], [8.931, 0.22, 18.542], [1.94, 5.693, 18.057], [0.134, 3.841, 23.761], [5.385, 9.406, 21.948], [1.917, 1.634, 19.635], [5.336, 1.69, 19.59], [5.478, 6.96, 19.693], [0.162, 9.627, 18.347], [7.176, 4.308, 18.077], [7.151, 5.561, 20.006], [0.137, 6.651, 23.704], [3.637, 1.401, 23.71], [1.886, 4.154, 21.946], [7.122, 9.678, 18.345], [3.588, 9.446, 18.302], [8.888, 9.409, 21.944], [1.888, 1.428, 21.756], [8.889, 6.68, 21.75], [8.886, 2.688, 23.33], [0.137, 9.093, 23.761], [8.826, 1.812, 19.679], [7.133, 3.839, 23.757], [5.383, 1.426, 21.75], [7.137, 1.399, 23.701], [8.856, 6.908, 19.641], [1.794, 6.94, 19.685], [5.386, 6.677, 21.752], [7.686, 0.987, 12.469], [5.384, 2.689, 23.331], [8.885, 4.158, 21.942], [8.892, 1.43, 21.748], [0.135, 5.274, 22.235], [1.888, 6.676, 21.752], [7.136, 0.023, 22.235], [0.347, 0.247, 20.105], [3.636, 3.842, 23.763], [3.717, 5.622, 16.247], [7.135, 5.275, 22.235], [3.636, 0.024, 22.241], [0.194, 5.52, 20.054], [5.232, 0.279, 18.02], [3.63, 8.038, 19.718], [3.567, 5.524, 20.108], [3.643, 0.23, 20.045], [1.889, 9.403, 21.944], [8.887, 7.941, 23.332], [8.769, 8.255, 17.896], [3.636, 6.65, 23.707], [0.136, 1.4, 23.707], [5.384, 4.156, 21.941], [10.547, 8.082, 19.792], [7.136, 9.091, 23.761], [6.969, 0.346, 20.06], [5.231, 3.065, 17.908], [9.006, 5.617, 18.074], [3.533, 8.074, 16.346], [4.75, 8.209, 12.696], [0.403, 4.148, 16.318], [7.167, 8.12, 19.846], [2.944, 7.984, 10.96], [10.273, 9.951, 16.318], [7.472, 10.425, 16.514], [8.622, 7.174, 16.404], [3.722, 6.175, 13.485], [7.145, 3.704, 16.067], [8.267, 3.458, 14.69], [6.385, 8.507, 13.873], [8.921, 10.308, 15.286], [5.167, 6.821, 16.533], [5.496, 8.227, 17.915], [8.699, 1.764, 14.965], [5.829, 1.481, 15.826], [7.034, 2.876, 19.668], [7.069, 6.288, 16.705], [9.415, 4.962, 14.424], [9.076, 6.325, 11.974], [2.196, 6.804, 16.491], [8.895, 3.122, 18.083]]}, "run_times": ["melt and quench of 2 cells with the learned potential PET-MAD, 64 runs (166 atoms): 2,059 to 6,243 s each on 4 vCPUs (AMD EPYC, Intel Xeon).", "r²SCAN relaxation, 128 runs (166 atoms): 95 to 902 s each on 16 vCPUs (AMD EPYC, Intel Xeon).", "HSE06 single point, 4 runs (166 atoms): 474 to 616 s each on 16 vCPUs (AMD EPYC)."]}